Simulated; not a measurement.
{"formula": "BaMnPF", "space_group": "P4/nmm", "property": "phonon spectrum", "method": {"name": "harmonic phonons by finite displacements in r²SCAN", "program": "The DFT code for the forces and phonopy 4.13 for the interpolation, with our own scripts for the force constants and sums", "known_error": "In our tests of r²SCAN on magnetic insulators, mostly with a U, the highest optical frequency at Γ, without any longitudinal shift, was typically 1% from the measured one and at worst 35% (17 crystals), and the entropy, which lacks the spins' part, up to 22% too low (4)."}, "notes": ["The force constants are from frozen waves at 8 distinct wavevectors, on a superlattice that is at least 11 Å across.", "The LO–TO splitting is from Born charges and ε∞ found by perturbation theory with PBEsol+U, on the crystal as relaxed in PBEsol+U, with a U of 3.9 eV on Mn, so the longitudinal modes and the highest frequency are less sure than the rest.", "The optical frequencies at Γ are without the shift of the longitudinal modes.", "The sums over the modes are given whether or not the crystal survives to each temperature, and leave out anharmonicity, thermal expansion and the spins' part.", "An instability between the calculated wavevectors could be missed, as could a weak one to a uniform strain.", "The Debye temperature is that of a Debye spectrum with the same mean frequency, and can lie far from the usual one, which rests on the sound waves.", "The dispersion's lines are in the reciprocal axes of the conventional cell, and run from Γ up to the wave that doubles the primitive cell. A point with * is interpolated, which is least sure for the lowest branches, and can make a real mode imaginary. At ζ = 0 the longitudinal modes have their shift for that direction.", "The remaining notes are on the crystal's structure and ground state.", "r²SCAN can choose the wrong magnetic order, or give one to a crystal that really has none."], "caution": "The crystal's structure or ground state is in some doubt; see the notes after the results.", "values": {"has_imaginary_modes": false, "highest_frequency_cm-1": 362, "optical_frequencies_at_gamma_cm-1": [76, 76, 83, 83, 108, 143, 159, 159, 166, 208, 208, 209, 259, 267, 269, 269, 271, 271, 274, 274, 319], "highest_longitudinal_frequency_at_gamma_cm-1": 357, "frequencies_at_zone_boundary_cm-1": {"Z": [43, 43, 48, 48, 68, 77, 92, 92, 159, 159, 162, 166, 208, 208, 209, 266, 269, 269, 271, 271, 274, 274, 312, 362], "X": [68, 68, 76, 76, 119, 119, 127, 127, 137, 137, 186, 186, 223, 223, 241, 241, 258, 258, 267, 267, 270, 270, 291, 291], "R": [68, 68, 76, 76, 117, 117, 127, 127, 137, 137, 186, 186, 225, 225, 241, 241, 254, 254, 270, 270, 275, 275, 286, 286], "M": [88, 88, 92, 92, 134, 134, 135, 135, 164, 164, 167, 167, 189, 189, 219, 219, 260, 260, 266, 266, 277, 277, 306, 306], "A": [89, 89, 93, 93, 129, 129, 139, 139, 164, 164, 166, 166, 189, 189, 219, 219, 260, 260, 266, 266, 278, 278, 305, 305]}, "dispersion_cm-1": {"(ζ, 0, 0)": {"ζ = 0": [0, 0, 0, 76, 81, 83, 83, 108, 143, 159, 159, 166, 208, 209, 223, 259, 267, 269, 269, 271, 271, 274, 319, 327], "ζ = 1/8*": [25, 29, 45, 80, 81, 87, 89, 109, 140, 158, 165, 167, 209, 211, 227, 251, 265, 268, 269, 270, 273, 274, 315, 324], "ζ = 1/4*": [46, 54, 74, 78, 91, 95, 104, 120, 136, 152, 172, 176, 212, 218, 236, 239, 262, 262, 266, 270, 271, 277, 304, 315], "ζ = 3/8*": [60, 70, 74, 79, 103, 109, 124, 133, 133, 142, 180, 184, 217, 228, 231, 248, 253, 259, 262, 270, 270, 282, 287, 302], "ζ = 1/2": [68, 68, 76, 76, 119, 119, 127, 127, 137, 137, 186, 186, 223, 223, 241, 241, 258, 258, 267, 267, 270, 270, 291, 291]}, "(ζ, ζ, 0)": {"ζ = 0": [0, 0, 0, 76, 81, 83, 83, 108, 143, 159, 159, 166, 208, 209, 223, 259, 267, 269, 269, 271, 271, 274, 319, 327], "ζ = 1/8*": [39, 40, 57, 85, 85, 92, 93, 109, 139, 163, 164, 168, 206, 211, 235, 247, 262, 265, 267, 269, 272, 278, 312, 322], "ζ = 1/4": [65, 68, 81, 90, 105, 112, 113, 124, 143, 168, 170, 171, 199, 214, 236, 239, 248, 263, 266, 266, 268, 287, 302, 310], "ζ = 3/8*": [76, 86, 86, 97, 123, 124, 129, 134, 162, 167, 169, 170, 192, 204, 217, 228, 253, 261, 264, 267, 276, 286, 301, 305], "ζ = 1/2": [88, 88, 92, 92, 134, 134, 135, 135, 164, 164, 167, 167, 189, 189, 219, 219, 260, 260, 266, 266, 277, 277, 306, 306]}, "(0, 0, ζ)": {"ζ = 0": [0, 0, 0, 76, 76, 83, 83, 124, 143, 159, 159, 166, 208, 208, 209, 267, 269, 269, 271, 271, 274, 274, 314, 357], "ζ = 1/8*": [12, 12, 19, 72, 72, 85, 85, 117, 148, 159, 159, 166, 208, 208, 209, 267, 269, 269, 271, 271, 274, 274, 314, 358], "ζ = 1/4*": [24, 24, 37, 64, 64, 89, 89, 104, 155, 159, 159, 166, 208, 208, 209, 266, 269, 269, 271, 271, 274, 274, 313, 360], "ζ = 3/8*": [35, 35, 55, 56, 56, 90, 91, 91, 159, 159, 160, 166, 208, 208, 209, 266, 269, 269, 271, 271, 274, 274, 312, 361], "ζ = 1/2": [43, 43, 48, 48, 68, 77, 92, 92, 159, 159, 162, 166, 208, 208, 209, 266, 269, 269, 271, 271, 274, 274, 312, 362]}}, "density_of_states": {"bin_width_cm-1": 20, "percent_of_modes": [0, 1, 2, 9, 7, 7, 9, 4, 8, 3, 7, 6, 8, 17, 6, 5, 1, 0]}, "mean_frequency_cm-1": 187, "mean_frequency_by_element_cm-1": {"Ba": 101, "Mn": 174, "P": 240, "F": 236}, "debye_temperature_of_the_mean_frequency_K": 360, "widest_gap_cm-1": 0, "zero_point_energy_meV_per_atom": 34.9, "vibrational_free_energy_meV_per_atom": {"50 K": 34, "100 K": 31, "200 K": 14, "298 K": -13, "600 K": -140, "1000 K": -367}, "vibrational_entropy_J_per_K_mol_atoms": {"50 K": 3.0, "100 K": 9.9, "200 K": 22.4, "298 K": 31.3, "600 K": 48.0, "1000 K": 60.6}, "isochoric_heat_capacity_J_per_K_mol_atoms": {"50 K": 6.1, "100 K": 14.3, "200 K": 21.1, "298 K": 23.1, "600 K": 24.5, "1000 K": 24.8}, "isochoric_specific_heat_at_298_K_J_per_g_K": 0.381, "mean_on_site_force_constant_N_per_m": {"Ba": 97, "Mn": 111, "P": 113, "F": 65}, "rms_displacement_along_one_axis_at_298_K_Å": {"Ba": 0.091, "Mn": 0.088, "P": 0.088, "F": 0.107}, "rms_displacement_along_one_axis_at_0_K_Å": {"Ba": 0.038, "Mn": 0.045, "P": 0.051, "F": 0.064}, "rms_displacement_by_axis_at_298_K_Å": {"Ba": {"c": 0.091, "perpendicular to c": 0.091}, "Mn": {"c": 0.094, "perpendicular to c": 0.084}, "P": {"c": 0.091, "perpendicular to c": 0.086}, "F": {"c": 0.112, "perpendicular to c": 0.105}}}, "structure": {"origin_choice": 2, "cell": {"a": 4.166, "c": 9.523}, "sites": [["Ba", "2c", 0.25, 0.25, 0.3329], ["Mn", "2a", 0.75, 0.25, 0], ["P", "2c", 0.25, 0.25, 0.8593], ["F", "2b", 0.75, 0.25, 0.5]], "relaxed_in": "r²SCAN", "starting_structure": "a measured one from the Crystallography Open Database"}, "ground_state": {"method": "r²SCAN", "program": "dft", "energy_above_hull_meV_per_atom": 0, "magnetic_order": "antiferromagnetic"}, "notes_on_the_results": {"notes": ["The zone's boundary is listed only where a wave doubles the cell. The softest mode there has 88% of its kinetic energy on Ba and 12% on F, and moves the atoms mostly perpendicular to c.", "The spectrum has no gap wider than 6 cm⁻¹.", "The forces are those of its calculated antiferromagnetic order at 0 K.", "The remaining notes are on the crystal's structure and ground state.", "Without a U, the gap in r²SCAN of a compound with moments on an open d shell can be several times too narrow."]}, "run_times": {"this_property": ["r²SCAN single point (8 atoms, 128 k-points, spin-polarised): 36 s on 4 vCPUs (AMD EPYC).", "r²SCAN single point, 32 runs (spin-polarised): from 13 s (8 atoms, 128 k-points) to 59 s (32 atoms, 32 k-points) on 16 vCPUs (AMD EPYC), summing to 16 min.", "PBEsol+U single point, 2 runs (8 atoms, spin-polarised): 10 s (64 k-points) and 24 s (256 k-points) on 4 vCPUs (AMD EPYC).", "PBEsol+U relaxation (8 atoms, 64 k-points, spin-polarised, 6 steps): 26 s on 4 vCPUs (AMD EPYC).", "PBEsol+U single point with band energies, 2 runs (8 atoms, 256 k-points, spin-polarised): 21 s (bands at 3 k-points) and 38 s (bands at 58 k-points) on 4 vCPUs (AMD EPYC).", "PBEsol+U DFPT permittivity and Born charges with their ground state (8 atoms, 128 k-points, 128-point k-mesh for the field's response in a reduced basis, 576-point k-mesh for the sum of the electric susceptibility, spin-polarised): 1.8 min on 16 vCPUs (AMD EPYC).", "phonopy, phonon spectrum and thermal properties from given force constants (8 atoms): 2 s on 4 vCPUs (AMD EPYC).", "phonopy, phonon density of states from given force constants (8 atoms): 2 s on 4 vCPUs (AMD EPYC).", "phonopy, phonon dispersion from given force constants (8 atoms): 2 s on 4 vCPUs (AMD EPYC).", "Together these used 4.9 vCPU-hours."]}}